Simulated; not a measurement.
{"formula": "AcMg2Au", "space_group": "Cmcm", "property": "relaxed structure and formation energy", "method": {"name": "r²SCAN", "program": "our DFT code", "known_error": "On alloys and other crystals with few anions or none in our tests, it missed measured formation enthalpies by 0.05 eV per atom and volumes by 1.5% on average."}, "notes": ["A learned potential took the relaxation's first steps, and DFT finished it. No distortion of lower symmetry was looked for, except any that an order of spins or orbitals brings, so the crystal may be unstable against one.", "The values with spin–orbit coupling rest on a further run, with no atom moved. All the others leave it out. In our tests on six compounds, our DFT code and VASP differed by 0.01 eV per atom on average in the coupling's effect on the formation energy.", "The hull is built from a list of measured and predicted phases of these elements, in the same method. Most of those were relaxed by a learned potential and then loosely by DFT, which in a few left the potential's cell as it was.", "In our tests the cohesive energies of 22 transition metals missed by 0.4 eV per atom on average, and a compound carries its elements' errors in proportion.", "The states at the Fermi level are averaged over about 0.1 eV.", "The formation energy is relative to fcc Ac, hcp Mg and fcc Au.", "Our list of phases has no other structure of this formula, so none was compared.", "Actinium has no stable isotope, so this crystal is radioactive."], "values": {"formation_energy_eV_per_atom": -0.534, "energy_above_hull_meV_per_atom": 0, "cohesive_energy_eV_per_atom": 3.13, "band_gap_eV": 0.0, "states_at_fermi_level_per_eV_per_atom": 0.6, "unenhanced_sommerfeld_coefficient_mJ_per_K2_per_mol_of_atoms": 1.41, "density_g_per_cm3": 7.46, "volume_Å3_per_atom": 26.29, "magnetic_order": "none", "formation_energy_with_spin_orbit_eV_per_atom": -0.553, "band_gap_with_spin_orbit_eV": 0.0, "states_at_fermi_level_with_spin_orbit_per_eV_per_atom": 0.61, "dimensions_of_bonding": 3, "is_polar": false, "nearest_neighbours_Å": {"Mg–Au": 2.82, "Ac–Au": 3.16}, "neighbours": {"Ac": "3 Au (1 at 3.16 and 2 at 3.30 Å) and 10 Mg (2 at 3.55, 4 at 3.61 and 4 at 3.67 Å)", "Mg": "3 Au (1 at 2.82 and 2 at 2.91 Å), 4 Mg (1 at 3.19, 2 at 3.21 and 1 at 3.62 Å) and 5 Ac (1 at 3.55, 2 at 3.61 and 2 at 3.67 Å)", "Au": "6 Mg (2 at 2.82 and 4 at 2.91 Å) and 3 Ac (1 at 3.16 and 2 at 3.30 Å)"}, "lowest_mixture_of_other_formulas": [{"formula": "AcMgAu", "space_group": "P-62m", "share_of_atoms": 0.607, "formation_energy_eV_per_atom": -0.683, "structure_is_by_analogy": true}, {"formula": "Ac2Mg17", "space_group": "P6_3/mmc", "share_of_atoms": 0.226, "formation_energy_eV_per_atom": -0.099, "structure_is_by_analogy": true}, {"formula": "AcMg4Au2", "space_group": "P4_2/mnm", "share_of_atoms": 0.167, "formation_energy_eV_per_atom": -0.57, "structure_is_from": "OQMD"}], "energy_above_that_mixture_meV_per_atom": -2}, "structure": {"cell": {"a": 4.6, "b": 11.074, "c": 8.258}, "sites": [["Ac", "4c", 0, 0.0557, 0.25], ["Mg", "8f", 0, 0.342, 0.0569], ["Au", "4c", 0, 0.7699, 0.25]], "relaxed_in": "r²SCAN", "before_relaxation": {"source": "a calculated one from the Open Quantum Materials Database", "space_group": "Cmcm", "cell": {"a": 4.616, "b": 11.009, "c": 8.254}, "sites": [["Ac", "4c", 0, 0.0575, 0.25], ["Mg", "8f", 0, 0.3454, 0.0567], ["Au", "4c", 0, 0.7707, 0.25]]}}, "notes_on_the_results": {"notes": ["The relaxed crystal is itself among the listed phases, one from OQMD.", "No lower state came from starting with parallel or opposed spins."]}, "run_times": {"relaxation_and_ground_state": ["The learned potential PET-MAD, first guess at the structure, which DFT may not use (8 atoms): 14 s on 4 vCPUs (AMD EPYC).", "Our DFT code, r²SCAN single point, 10 runs: from 21 s (8 atoms, 192 k-points, light settings) to 7.2 min (16 atoms, 96 k-points, spin-polarised, light settings) on 4 vCPUs, summing to 22 min.", "Our DFT code, r²SCAN single point (8 atoms, 192 k-points, spin-polarised, light settings): 10 s on 16 vCPUs (AMD EPYC).", "Our DFT code, r²SCAN relaxation (8 atoms, 240 k-points, 5 steps): 30 s on 16 vCPUs (Intel Xeon 6975P-C).", "Our DFT code, r²SCAN single point with band energies (8 atoms, 240 k-points, bands at 193 k-points): 42 s on 4 vCPUs (Intel Xeon 6975P-C).", "Our DFT code, r²SCAN single point with density of states (8 atoms, 108 k-points, 864-point k-mesh for the density of states): 8 s on 16 vCPUs (AMD EPYC).", "Our DFT code, r²SCAN+SOC single point with density of states (8 atoms, 108 k-points, 864-point k-mesh for the density of states): 83 s on 16 vCPUs (AMD EPYC).", "Together these used 2.1 vCPU-hours."]}}